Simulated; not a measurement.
{"formula": "TlUTe2Br", "space_group": "P2_1/m", "property": "effective masses", "method": {"name": "r²SCAN+rVV10 without spin–orbit coupling or phonons, as the bare bands' conductivity masses, averaged over each edge's carriers at 300 K", "program": "The DFT code and BoltzTraP2 26.3.1"}, "notes": ["A carrier's mass is the harmonic mean over directions.", "The distance to the next band is the least at one k-point, among the states within 0.1 eV of the edge.", "A density-of-states mass is that of one band with both spins which would hold as many carriers.", "The moments are held in their order, which a real crystal may have lost at 300 K. Another order, even of nearly the same energy, can halve or double a heavy mass.", "Values are capped at 50 mₑ. A heavier mass is only rough, and the interpolation's noise can make it far too light.", "In reality an actinide's 5f bands are much changed by spin–orbit coupling and by correlation, which are left out, so the figures for any edge that is made of them are only a rough guide.", "Coordinates of k are in the reciprocal axes of the conventional cell.", "The remaining notes are on the crystal's structure and ground state.", "A partly filled 5f shell has several states in r²SCAN, and a calculation can end in one that is up to 0.1 eV per atom above the lowest, with another gap and another ranking of the magnetic orders.", "The ground state's moments on uranium are the spins alone, without the orbital moments that spin–orbit coupling brings. The real moments on uranium, and their order, may be quite different, or they may vanish.", "r²SCAN puts the filled 5f levels of uranium too high and the empty ones too low, so the real gap may be much wider than r²SCAN's.", "With spin–orbit coupling a gap in r²SCAN+rVV10 is usually too narrow, so it needn't be nearer the real one than the gap without.", "r²SCAN+rVV10 can choose the wrong magnetic order, or give one to a crystal that really has none."], "caution": "Some of these results are doubtful; see the notes after them.", "values": {"electron_mass_mₑ": 8.8, "electron_masses_by_direction_mₑ": {"at 15° from [101]": 6.3, "along b": 7.2, "at 15° from [10−1]": 24}, "electron_density_of_states_mass_mₑ": 4.4, "effective_density_of_conduction_states_at_300_K_per_cm3": 2.3e+20, "conduction_bottom_at": "zone-boundary point k = (0, 0.5, 0)", "distance_to_the_next_conduction_band_of_its_spin_eV": 0.1, "distance_to_the_conduction_bottom_of_the_other_spin_eV": 1.06, "hole_mass_mₑ": 1.0, "hole_masses_by_direction_mₑ": {"along b": 0.4, "along c": 2.7, "normal to the bc plane": "over 50"}, "hole_density_of_states_mass_mₑ": 1.5, "effective_density_of_valence_states_at_300_K_per_cm3": 4.8e+19, "valence_top_at": "zone-boundary point k = (0, 0, 0.5)", "distance_to_the_next_valence_band_of_its_spin_eV": 0.12, "distance_to_the_valence_top_of_the_other_spin_eV": 0.54}, "structure": {"cell": {"a": 9.345, "b": 4.413, "c": 9.375, "beta": 106.18}, "sites": [["Tl", "2e", 0.2451, 0.25, 0.1852], ["U", "2e", 0.1672, 0.25, 0.6828], ["Te", "2e", 0.8231, 0.25, 0.5486], ["Te", "2e", 0.8719, 0.25, 0.1104], ["Br", "2e", 0.4684, 0.25, 0.7979]], "relaxed_in": "r²SCAN+rVV10", "starting_structure": "a calculated one from the Alexandria database"}, "ground_state": {"method": "r²SCAN+rVV10", "program": "dft", "energy_above_hull_meV_per_atom": 75, "magnetic_order": "ferromagnetic", "kind_of_order_is_decided_in_this_method": false}, "notes_on_the_results": {"notes": ["Spin–orbit coupling, which is left out, takes much of r²SCAN+rVV10's gap, so the real masses may be far from these, and even several times lighter.", "Holes, whose edge lies at the zone-boundary point k = (0, 0, 0.5): 0.40 mₑ along b, 2.71 along c and 670 normal to the bc plane, with a harmonic mean of 1.04. Their density-of-states mass, that of one band with both spins which would hold as many carriers as all their valleys do, is 1.55 mₑ. At the edge's own wavevector, the next band of its spin lies 0.19 eV lower. Among the states within 0.1 eV of the edge, that vertical distance falls to about 0.12 eV. The other spin's edge lies about 0.54 eV lower.", "HSE06 puts the conduction bottom at Γ, so the electrons' masses may differ from these.", "The gap of these bands, 0.15 eV, is well under HSE06's, 1.42, so their edges may be other states than the real ones, or have other shapes.", "The remaining notes are on the crystal's structure and ground state.", "The crystal's relaxation moved far from the starting structure.", "The magnetic order is undecided, since no other order was obtained on this structure.", "A distortion to a lower symmetry shifts atoms by up to 0.02 Å, which is averaged out in the structure that is given."], "on_the_method": {"known_error": "We have no test on magnets or on bands as narrow as its electrons', whose masses depend strongly on the functional, and whose real carriers often hop as small polarons."}}, "run_times": {"this_property": ["r²SCAN+rVV10 single point with band energies, 7 runs (10 atoms, 252 k-points, spin-polarised): from 13 min (bands at 48 k-points) to 31 min (bands at 320 k-points) on 16 vCPUs (Intel Xeon), summing to 2.6 h.", "BoltzTraP2, band interpolation and Boltzmann transport (10 atoms, 8 bands, 527 irreducible k-points): 5 s on 4 vCPUs (Intel Xeon).", "Together these used 41 vCPU-hours."]}}